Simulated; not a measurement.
{"material": "amorphous SiO₂/largely crystalline HfO₂ with an oxide layer of 75% Mo and 25% Pa", "family": "dipole layers between amorphous silica and largely crystalline hafnia", "design": {"dopant": "Pa", "codopant": "Mo", "share": 75}, "added_cations_1e14_per_cm2": {"Mo": 5.44, "Pa": 1.81}, "method": "Learned potentials made this structure. NEP89 quenched the two films, and PET-MAD relaxed them, and then, with every mass set to 25 u, melted the middle of the stack at 5000 K, held it at 3200 K for 4.5 ps, cooled it to 1400 K in 9 ps and then to 100 K, and relaxed it. r²SCAN at 500 eV (PAW, Γ point, dipole correction) then relaxed it for up to 12 steps, towards 0.12 eV/Å. Atoms tagged 0 stayed where the potentials put them, and those tagged 2 moved as one body. The undoped stacks' and crystalline oxides' values were calculated beforehand in the DFT code, with the same PAW files. A threshold shift is the vacuum step of a blank, which is the same stack with a layer of HfO₂, less this stack's.", "check_against_measurements": "This method missed its check: for six elements, differences between mean shifts were 0.32 V off, where 0.25 was allowed and predicting no change gives 0.44. That supports a large change's direction, and not its size. The other quantities are unchecked. No measured shift was compared for Mo. No measured shift was compared for Pa.", "limits": "There is no silicon channel, gate metal or fixed charge, and the layer was put at the interface by hand. The potentials have no explicit long-range electrostatics. PET-MAD's energies favour large dipoles more than r²SCAN's do, so it probably exaggerates differences between layers. The slab's free faces can set its gap. The melt's height is fixed by an assumed volume for each oxide, which the added thickness mostly repeats.", "note": "This is one small glass. Its step scatters from glass to glass by 0.6 to 1.2 V, depending on the layer, so only the mean of many is a prediction. A state's shares are as the DFT code divides it among the atoms, and another division would give other shares.", "zero_of_the_shifts": "The blank only adds HfO₂ to HfO₂, which should shift nothing, yet its vacuum step lies 0.26 ± 0.05 V from that of the stack with no layer, for an unknown cause. So the zero of these shifts is unsure by about that much, and those from the blank were mostly more negative than the measured ones. This layer's mean shift is negative from the blank and positive from the stack with no layer, so the calculation doesn't show which way it moves a threshold.", "threshold_shift_of_all_cells_V": {"mean": -0.238, "standard_error": 0.08, "cells": 124, "mean_from_the_stack_with_no_layer": 0.026}, "r2SCAN": {"vacuum_step_hafnia_less_silica_eV": -1.784, "slab_gap_eV": 2.675, "highest_filled_state_shares": {"Si": 0.0, "O": 0.95, "Hf": 0.02, "Pa": 0.01, "Mo": 0.03}, "lowest_empty_state_shares": {"Si": 0.01, "O": 0.37, "Hf": 0.01, "Pa": 0.0, "Mo": 0.6}, "threshold_shift_V": 0.932, "largest_force_left_eV_per_angstrom": 0.113, "dopants": {"Mo": {"effective_coordination_number": 3.91, "oxygen_bond_angstrom": 1.79, "share_of_its_oxygens_on_Si": 0.17, "share_of_its_oxygens_on_Hf": 0.38}, "Pa": {"effective_coordination_number": 6.55, "oxygen_bond_angstrom": 2.227, "share_of_its_oxygens_on_Si": 0.0, "share_of_its_oxygens_on_Hf": 0.92}}, "Si_O_Si_bridges": 46, "oxygens_on_one_Si": 4, "O_O_bonds": 0}, "structure_from_the_learned_potentials": {"cell_angstrom": [10.5, 10.5, 31.0], "elements": "Si O Si O O O O O O Si O O O O Si Si O Si O Si O O O O Si O Si Si O O Si O O Si Si Si O O O Si O Si O O O Si Si Si Si O O O O O O O O O O O Si Si O O Si O O Si O O O O O O O Hf Hf O O Hf O O O Hf O O Hf O Hf O O Hf O Hf O O Hf Hf O O Hf O O Hf O O O O Hf Hf Hf O O O O O Hf O Hf O O O O O O O O Hf Hf O O O Hf Hf Hf O O O O O O Hf Hf O O O O O Pa Mo O O O O O O Pa O O Mo O O O Mo O O O Mo Mo O O O O O Mo", "tags": "0001010000110101000111100111100111110110010100100001100100011101111000111121211111212121212121111122121121212222111221222221121112212212122212221111111111111111111111111111111", "positions_angstrom": [[9.522, 5.212, 6.65], [1.116, 10.161, 7.861], [8.882, 2.516, 6.643], [8.761, 1.906, 16.046], [2.77, 6.05, 5.818], [8.394, 3.218, 13.086], [8.828, 3.955, 5.866], [6.67, 3.954, 9.216], [2.35, 8.626, 5.936], [1.227, 9.735, 6.271], [1.227, 7.862, 10.223], [9.407, 5.523, 12.67], [7.623, 1.512, 6.376], [4.564, 8.173, 10.428], [9.323, 7.994, 6.59], [3.355, 4.426, 9.389], [2.025, 3.406, 5.555], [4.542, 7.228, 9.101], [2.175, 1.933, 7.606], [2.852, 0.464, 11.393], [8.567, 1.251, 10.916], [0.733, 1.838, 9.729], [2.356, 1.954, 11.765], [5.944, 7.46, 8.282], [6.15, 8.318, 6.902], [3.374, 0.217, 14.738], [9.351, 7.048, 12.19], [10.203, 8.042, 9.658], [2.845, 0.348, 9.751], [8.635, 5.38, 8.018], [1.447, 2.0, 6.149], [7.04, 9.974, 10.742], [6.114, 2.112, 11.082], [6.499, 7.398, 13.29], [9.299, 4.045, 12.013], [1.317, 2.842, 10.906], [1.71, 0.561, 5.428], [4.237, 3.118, 9.669], [3.106, 9.004, 19.577], [3.375, 7.465, 6.386], [9.518, 6.581, 5.808], [7.07, 0.914, 11.589], [7.717, 8.217, 6.482], [4.224, 5.754, 9.728], [3.365, 7.484, 8.011], [2.111, 4.739, 6.532], [1.56, 8.243, 11.797], [8.258, 4.146, 8.993], [6.875, 0.624, 7.543], [3.033, 4.495, 7.827], [9.944, 7.774, 8.096], [4.819, 2.332, 14.036], [0.23, 3.332, 11.958], [5.924, 9.937, 6.995], [8.842, 2.826, 8.241], [9.783, 9.552, 10.076], [4.935, 7.755, 5.931], [0.576, 4.932, 7.03], [10.242, 9.147, 5.902], [1.828, 9.827, 11.943], [8.436, 10.403, 9.967], [5.768, 2.683, 9.625], [5.98, 1.523, 8.535], [9.248, 7.088, 10.563], [4.502, 7.703, 11.984], [8.832, 4.245, 10.485], [6.081, 0.246, 15.485], [1.67, 0.915, 8.758], [10.326, 1.927, 6.272], [8.086, 10.448, 8.388], [2.008, 4.179, 10.259], [2.926, 7.496, 12.321], [8.404, 0.989, 21.859], [1.458, 8.951, 21.54], [1.388, 4.592, 25.567], [10.122, 1.847, 17.662], [8.393, 6.036, 24.037], [7.306, 8.599, 16.878], [9.989, 6.447, 19.715], [10.13, 7.72, 21.379], [6.767, 0.658, 13.129], [1.364, 1.284, 21.803], [6.636, 2.201, 23.561], [10.0, 2.352, 21.489], [1.381, 2.148, 25.505], [6.281, 2.229, 17.403], [3.136, 3.444, 25.144], [1.404, 6.399, 21.765], [6.638, 3.451, 25.148], [6.609, 1.021, 19.999], [4.891, 9.842, 25.564], [3.256, 2.286, 21.492], [10.134, 7.444, 23.546], [3.111, 7.715, 21.455], [8.399, 8.806, 21.695], [2.831, 4.02, 20.622], [3.254, 7.69, 18.012], [4.959, 10.255, 20.137], [6.641, 10.171, 23.751], [8.393, 9.848, 25.562], [6.623, 2.415, 21.413], [3.141, 4.915, 23.752], [0.227, 7.81, 12.628], [6.662, 7.635, 21.429], [10.137, 10.17, 23.74], [7.025, 4.136, 15.491], [3.135, 2.194, 23.556], [4.946, 3.515, 21.726], [4.891, 0.785, 24.042], [10.14, 8.697, 25.13], [1.388, 0.782, 24.029], [10.129, 2.198, 23.55], [1.279, 3.318, 18.132], [6.705, 9.008, 19.889], [8.379, 6.298, 21.825], [8.389, 2.156, 25.514], [4.891, 6.033, 24.041], [9.167, 3.526, 18.514], [3.142, 8.696, 25.134], [6.651, 7.449, 23.555], [3.144, 7.442, 23.552], [3.142, 10.167, 23.744], [4.885, 4.594, 25.572], [8.343, 0.379, 18.036], [10.122, 9.187, 19.884], [1.39, 7.4, 25.5], [4.902, 0.994, 21.904], [8.342, 10.215, 20.152], [4.819, 4.935, 20.255], [8.4, 7.405, 25.512], [6.64, 4.921, 23.758], [4.847, 8.811, 21.578], [8.388, 0.789, 24.035], [1.39, 6.028, 24.033], [1.359, 10.373, 19.979], [4.883, 2.151, 25.518], [6.466, 3.742, 19.764], [4.896, 7.401, 25.51], [8.39, 4.599, 25.569], [10.139, 4.915, 23.748], [4.846, 6.252, 21.935], [6.646, 8.698, 25.14], [10.136, 3.445, 25.14], [1.391, 9.842, 25.555], [3.213, 1.007, 19.958], [5.36, 8.615, 13.126], [1.042, 0.244, 17.947], [4.269, 0.28, 12.156], [8.277, 4.946, 19.719], [8.471, 3.397, 14.997], [6.599, 6.83, 14.807], [3.431, 6.507, 19.812], [6.456, 6.264, 19.937], [5.571, 6.458, 12.289], [1.743, 6.456, 17.883], [0.201, 4.051, 20.813], [1.345, 5.207, 19.537], [0.782, 9.795, 15.149], [5.032, 6.996, 17.317], [4.969, 0.69, 13.915], [4.003, 4.228, 18.344], [2.79, 9.163, 16.832], [3.507, 1.619, 17.003], [1.908, 0.14, 16.05], [8.004, 7.721, 12.818], [2.935, 4.076, 15.739], [8.316, 3.528, 21.517], [2.954, 3.26, 17.21], [6.637, 0.615, 17.201], [5.338, 10.247, 18.065], [7.788, 5.982, 17.518], [9.732, 4.441, 15.415], [1.025, 1.773, 16.073], [10.141, 1.26, 19.8], [6.71, 7.034, 16.651]]}, "structure_after_r2SCAN": {"cell_angstrom": [10.5, 10.5, 31.0], "elements": "Si O Si O O O O O O Si O O O O Si Si O Si O Si O O O O Si O Si Si O O Si O O Si Si Si O O O Si O Si O O O Si Si Si Si O O O O O O O O O O O Si Si O O Si O O Si O O O O O O O Hf Hf O O Hf O O O Hf O O Hf O Hf O O Hf O Hf O O Hf Hf O O Hf O O Hf O O O O Hf Hf Hf O O O O O Hf O Hf O O O O O O O O Hf Hf O O O Hf Hf Hf O O O O O O Hf Hf O O O O O Pa Mo O O O O O O Pa O O Mo O O O Mo O O O Mo Mo O O O O O Mo", "tags": "0001010000110101000111100111100111110110010100100001100100011101111000111121211111212121212121111122121121212222111221222221121112212212122212221111111111111111111111111111111", "positions_angstrom": [[9.522, 5.212, 6.65], [1.116, 10.161, 7.861], [8.882, 2.516, 6.643], [8.631, 1.664, 15.839], [2.77, 6.05, 5.818], [8.327, 3.158, 12.993], [8.828, 3.955, 5.866], [6.67, 3.954, 9.216], [2.35, 8.626, 5.936], [1.227, 9.735, 6.271], [1.208, 7.837, 10.211], [9.412, 5.473, 12.673], [7.623, 1.512, 6.376], [4.545, 8.187, 10.412], [9.323, 7.994, 6.59], [3.35, 4.424, 9.389], [2.025, 3.406, 5.555], [4.542, 7.228, 9.101], [2.175, 1.933, 7.606], [2.83, 0.42, 11.359], [8.528, 1.221, 10.934], [0.738, 1.823, 9.744], [2.378, 1.917, 11.763], [5.944, 7.46, 8.282], [6.15, 8.318, 6.902], [3.299, -0.299, 14.611], [9.345, 6.997, 12.188], [10.179, 8.02, 9.662], [2.85, 0.331, 9.727], [8.635, 5.38, 8.018], [1.447, 2.0, 6.149], [7.003, 9.947, 10.732], [6.081, 2.086, 11.084], [6.479, 7.282, 13.238], [9.301, 4.006, 12.0], [1.332, 2.82, 10.921], [1.71, 0.561, 5.428], [4.237, 3.12, 9.652], [2.701, 8.446, 19.357], [3.375, 7.465, 6.386], [9.518, 6.581, 5.808], [7.025, 0.88, 11.596], [7.717, 8.217, 6.482], [4.208, 5.76, 9.733], [3.365, 7.484, 8.011], [2.111, 4.739, 6.532], [1.54, 8.215, 11.781], [8.258, 4.146, 8.993], [6.875, 0.624, 7.543], [3.033, 4.495, 7.827], [9.944, 7.774, 8.096], [4.624, 1.957, 14.198], [0.231, 3.286, 11.974], [5.924, 9.937, 6.995], [8.842, 2.826, 8.241], [9.746, 9.521, 10.098], [4.935, 7.755, 5.931], [0.576, 4.932, 7.03], [10.242, 9.147, 5.902], [1.784, 9.805, 11.911], [8.406, 10.382, 9.975], [5.765, 2.681, 9.625], [5.98, 1.523, 8.535], [9.234, 7.052, 10.563], [4.485, 7.659, 11.944], [8.862, 4.231, 10.472], [5.97, -0.262, 15.399], [1.67, 0.915, 8.758], [10.326, 1.927, 6.272], [8.086, 10.448, 8.388], [2.013, 4.161, 10.274], [2.914, 7.477, 12.298], [7.988, 0.422, 21.616], [1.052, 8.397, 21.324], [0.975, 4.016, 25.336], [9.814, 1.413, 17.494], [7.98, 5.46, 23.806], [6.91, 8.086, 16.968], [9.632, 5.895, 19.53], [9.748, 7.179, 21.149], [6.7, 0.601, 13.131], [0.956, 0.729, 21.585], [6.223, 1.625, 23.33], [9.594, 1.818, 21.265], [0.968, 1.572, 25.274], [5.925, 1.765, 17.214], [2.724, 2.868, 24.913], [1.008, 5.836, 21.518], [6.225, 2.875, 24.917], [6.21, 0.473, 19.681], [4.478, 9.266, 25.333], [2.848, 1.728, 21.274], [9.722, 6.868, 23.315], [2.711, 7.164, 21.232], [8.008, 8.236, 21.459], [2.399, 3.495, 20.505], [2.867, 7.132, 17.769], [4.532, 9.692, 19.9], [6.228, 9.595, 23.52], [7.981, 9.272, 25.331], [6.208, 1.838, 21.161], [2.728, 4.339, 23.521], [0.22, 7.76, 12.618], [6.238, 7.08, 21.203], [9.724, 9.594, 23.509], [6.689, 3.78, 15.332], [2.723, 1.618, 23.325], [4.535, 2.935, 21.506], [4.478, 0.209, 23.811], [9.728, 8.121, 24.899], [0.976, 0.206, 23.798], [9.717, 1.622, 23.319], [0.858, 2.881, 18.011], [6.299, 8.474, 19.695], [7.961, 5.721, 21.584], [7.976, 1.58, 25.282], [4.478, 5.457, 23.809], [8.737, 2.992, 18.373], [2.729, 8.12, 24.903], [6.238, 6.873, 23.324], [2.731, 6.866, 23.32], [2.73, 9.591, 23.512], [4.472, 4.018, 25.341], [8.005, -0.079, 17.821], [9.729, 8.644, 19.647], [0.977, 6.824, 25.268], [4.514, 0.425, 21.659], [7.961, 9.656, 19.935], [4.408, 4.362, 20.04], [7.988, 6.829, 25.281], [6.227, 4.345, 23.527], [4.433, 8.248, 21.358], [7.976, 0.213, 23.804], [0.977, 5.452, 23.802], [0.962, 9.838, 19.749], [4.471, 1.575, 25.286], [6.06, 3.206, 19.58], [4.483, 6.825, 25.279], [7.977, 4.023, 25.338], [9.727, 4.339, 23.517], [4.421, 5.689, 21.711], [6.233, 8.123, 24.909], [9.723, 2.869, 24.909], [0.979, 9.266, 25.324], [2.806, 0.473, 19.728], [5.354, 8.525, 13.123], [0.735, -0.224, 17.741], [4.251, 0.138, 12.078], [7.889, 4.413, 19.582], [8.23, 3.199, 14.901], [6.52, 6.57, 14.692], [3.026, 5.956, 19.579], [6.031, 5.713, 19.727], [5.557, 6.41, 12.181], [1.354, 5.947, 17.658], [-0.285, 3.518, 20.544], [0.994, 4.688, 19.356], [0.641, 9.669, 14.823], [4.649, 6.438, 17.045], [4.888, 0.354, 13.881], [3.462, 3.657, 18.187], [2.374, 8.638, 16.606], [3.267, 1.145, 16.719], [1.791, -0.263, 15.891], [7.987, 7.65, 12.821], [2.567, 3.652, 15.544], [7.885, 2.951, 21.319], [2.485, 2.716, 16.934], [6.255, 0.132, 17.162], [4.843, 9.728, 17.851], [7.423, 5.456, 17.43], [9.338, 4.353, 15.441], [0.914, 1.46, 16.025], [9.76, 0.716, 19.594], [6.39, 6.538, 16.547]]}, "run_times": ["melt and quench of 2 cells with the learned potential PET-MAD, 64 runs (175 atoms): 2,319 to 5,600 s each on 4 vCPUs (AMD EPYC, Intel Xeon).", "r²SCAN relaxation, 127 runs (175 atoms): 278 to 2,631 s each on 16 vCPUs (AMD EPYC, Intel Xeon).", "HSE06 single point, 4 runs (175 atoms): 526 to 1,227 s each on 16 vCPUs (AMD EPYC, Intel Xeon)."]}